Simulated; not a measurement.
{"material": "amorphous Ca₀.₈Al₀.₂O₁.₁ on SiGe", "family": "amorphous insulators on silicon, germanium and other cubic channels", "design": {"channel": "SiGe", "host": "Ca", "guest": "Al", "share": 0.2, "nitrogen": 0}, "what": "one periodic stack of amorphous Ca₀.₈Al₀.₂O₁.₁ and SiGe(001), with two interfaces", "formula": "Al12Ca48Ge44O82Si44", "method": "A stack is periodic, with two abrupt interfaces on SiGe(001), and has no native oxide, interlayer, hydrogen or fixed charge. The insulator has just enough extra anions to take the electrons of the faces' cut bonds. The channel is an unstrained, ordered cell of eight atoms, and not a random alloy. The insulator was melted and quenched between the faces by the learned potential PET-MAD, with every mass set to 25 u, under restraints that keep the channel whole, its back bonds free of anions, the anions apart and the film unpolarised. Then r²SCAN relaxed it for up to about eight steps at one k-point, with the channel's inner planes held, and lined up the two sides by the potentials at their atoms. The insulator's edges are medians over 6 cells of the glass alone, which PET-MAD quenched and r²SCAN relaxed. They are from PBE0 with 1/ε∞ of exact exchange, in one snapshot of PET-MAD's zero-point and 300 K vibrations. The channel's edges are HSE06's at r²SCAN's lattice, with the valence edge raised as spin–orbit coupling raises r²SCAN's. The code is our DFT code, but for the channel's lattice and spin–orbit shift and the glass's ε∞, which are VASP's.", "check_against_measurements": {"summary": "This method failed its check, against internal photoemission from one group on 12 channels and photoemission from seven groups on silicon. Between channels, a change in the insulator's conduction edge over the channel's valence edge was 0.68 eV off (root mean square), where 0.5 was allowed and predicting no change gives 0.70. A change of insulator was 0.69 eV off for electrons, against 0.64, and 0.87 for holes, against 0.92. Without silica, both were about twice as far off as predicting no change. Against internal photoemission, the conduction edges of insulators other than silica lay 0.5 eV too low on silicon, on average, and 0.5 eV too high on germanium. Barriers for holes were 0.7 eV too high on average, and Al₂O₃'s and HfO₂'s on silicon 0.9 to 2.3 eV too high. Nine of the alloy channels weren't compared, SiGe among them. The channel's gap, which the barrier for electrons subtracts, is unchecked, as are the density, the permittivity and the bonds.", "properties": {}}, "caveats": ["The potential feels no long-range field, and it sets where the ions near the interface end up, and so the interface's dipole. Melting eight pairs again in r²SCAN moved their mean barriers by up to 0.7 eV, and the standard errors leave that out.", "A stack has a gap if r²SCAN gives it over 0.3 eV at its one k-point. The others are averaged in, and the mean is unsound if they are the majority.", "By our own rule, a cell is partly crystallised if its cations' strongest Bragg peak is over half a perfect crystal's. Glassy ones have 0.15 to 0.4 of it, and some lie between.", "The hybrid's gaps of these glasses can miss those of real films by about 2 eV either way. Silica's is 9.9 eV against a measured 8.9 (Afanas'ev and Stesmans, 2000)."], "this_stack": {"electron_barrier_ev": 1.846, "hole_barrier_ev": 2.748, "r2scan_gap_at_one_k_point_ev": 1.13}, "mean_of_all_stacks": {"electron_barrier_ev": 1.905, "hole_barrier_ev": 2.688, "percent_with_a_gap": 100.0}, "partly_crystallised": false, "strongest_bragg_peak_of_the_cations": 0.182, "mean_atom_of_the_channel_faces": {"bonds_to_insulator_anions": 2.0, "bonds_to_insulator_cations": 0.0, "bonds_along_the_face": 0.0, "share_with_under_four_bonds": 0.062}, "largest_force_left_ev_angstrom": 0.299, "quench_ps": 14.1, "structure_from_learned_potential": {"lattice_angstrom": [[11.106, 0.0, 0.0], [0.0, 11.106, 0.0], [0.0, 0.0, 34.329]], "sites_fractional": [["Si", 0.9949, 0.9702, 0.4099], ["Ge", 0.2589, 0.2694, 0.4007], ["Si", 0.0189, 0.5329, 0.4044], ["Ge", 0.252, 0.7277, 0.4019], ["Si", 0.5194, 0.0172, 0.4045], ["Ge", 0.7263, 0.2308, 0.4014], ["Si", 0.4723, 0.4765, 0.4068], ["Ge", 0.7694, 0.7799, 0.4012], ["Si", 0.1099, 0.38, 0.3647], ["Ge", 0.3802, 0.1242, 0.3637], ["Si", 0.1255, 0.8718, 0.3656], ["Ge", 0.3888, 0.6173, 0.3617], ["Si", 0.6135, 0.375, 0.3637], ["Ge", 0.8859, 0.1163, 0.3683], ["Si", 0.623, 0.885, 0.3627], ["Ge", 0.8812, 0.6318, 0.362], ["Si", 0.9997, 0.2462, 0.3251], ["Ge", 0.2467, 0.0004, 0.3248], ["Si", 0.0067, 0.753, 0.3226], ["Ge", 0.245, 0.4991, 0.3236], ["Si", 0.5007, 0.2494, 0.3226], ["Ge", 0.7528, 0.0053, 0.3236], ["Si", 0.5069, 0.7513, 0.3236], ["Ge", 0.7456, 0.501, 0.3246], ["Si", 0.1223, 0.125, 0.2831], ["Ge", 0.3778, 0.375, 0.2831], ["Si", 0.1223, 0.625, 0.2831], ["Ge", 0.3778, 0.875, 0.2831], ["Si", 0.6223, 0.125, 0.2831], ["Ge", 0.8778, 0.375, 0.2831], ["Si", 0.6223, 0.625, 0.2831], ["Ge", 0.8778, 0.875, 0.2831], ["Si", 0.0027, 0.0, 0.2426], ["Ge", 0.2472, 0.25, 0.2426], ["Si", 0.0027, 0.5, 0.2426], ["Ge", 0.2472, 0.75, 0.2426], ["Si", 0.5027, 0.0, 0.2426], ["Ge", 0.7472, 0.25, 0.2426], ["Si", 0.5027, 0.5, 0.2426], ["Ge", 0.7472, 0.75, 0.2426], ["Si", 0.1223, 0.375, 0.2022], ["Ge", 0.3778, 0.125, 0.2022], ["Si", 0.1223, 0.875, 0.2022], ["Ge", 0.3778, 0.625, 0.2022], ["Si", 0.6223, 0.375, 0.2022], ["Ge", 0.8778, 0.125, 0.2022], ["Si", 0.6223, 0.875, 0.2022], ["Ge", 0.8778, 0.625, 0.2022], ["Si", 0.0027, 0.25, 0.1618], ["Ge", 0.2472, 0.0, 0.1618], ["Si", 0.0027, 0.75, 0.1618], ["Ge", 0.2472, 0.5, 0.1618], ["Si", 0.5027, 0.25, 0.1618], ["Ge", 0.7472, 0.0, 0.1618], ["Si", 0.5027, 0.75, 0.1618], ["Ge", 0.7472, 0.5, 0.1618], ["Si", 0.1223, 0.125, 0.1213], ["Ge", 0.3778, 0.375, 0.1213], ["Si", 0.1223, 0.625, 0.1213], ["Ge", 0.3778, 0.875, 0.1213], ["Si", 0.6223, 0.125, 0.1213], ["Ge", 0.8778, 0.375, 0.1213], ["Si", 0.6223, 0.625, 0.1213], ["Ge", 0.8778, 0.875, 0.1213], ["Si", 0.0035, 0.0012, 0.08], ["Ge", 0.2505, 0.2486, 0.0805], ["Si", 0.9999, 0.5036, 0.0787], ["Ge", 0.2497, 0.7513, 0.0796], ["Si", 0.5062, 0.9955, 0.0807], ["Ge", 0.749, 0.2561, 0.08], ["Si", 0.5054, 0.5034, 0.0791], ["Ge", 0.7584, 0.7458, 0.0784], ["Si", 0.1218, 0.3737, 0.0406], ["Ge", 0.3871, 0.1249, 0.0411], ["Si", 0.1253, 0.8773, 0.039], ["Ge", 0.3807, 0.6295, 0.0359], ["Si", 0.6376, 0.3948, 0.0382], ["Ge", 0.894, 0.1431, 0.0405], ["Si", 0.6418, 0.8841, 0.0402], ["Ge", 0.8909, 0.6316, 0.0317], ["Si", 0.031, 0.2401, 0.9956], ["Ge", 0.2332, 0.0209, 0.9985], ["Si", 0.0508, 0.7434, 0.9903], ["Ge", 0.2316, 0.51, 0.0004], ["Si", 0.5385, 0.2359, 0.0062], ["Ge", 0.7588, 0.0286, 0.0015], ["Si", 0.5691, 0.7783, 0.9867], ["Ge", 0.7481, 0.5235, 0.9887], ["O", 0.3047, 0.7365, 0.4505], ["Ca", 0.2829, 0.6878, 0.7355], ["Ca", 0.8905, 0.7049, 0.4841], ["Ca", 0.0989, 0.8989, 0.7321], ["O", 0.7123, 0.3382, 0.64], ["O", 0.0773, 0.683, 0.7345], ["O", 0.2655, 0.4364, 0.9558], ["O", 0.3375, 0.2632, 0.707], ["Ca", 0.1141, 0.5924, 0.8043], ["Ca", 0.7301, 0.5058, 0.4455], ["O", 0.9528, 0.5253, 0.4456], ["O", 0.0776, 0.7441, 0.5054], ["O", 0.2227, 0.5355, 0.6575], ["O", 0.8931, 0.8703, 0.4236], ["Ca", 0.7374, 0.5047, 0.8064], ["Al", 0.9438, 0.9891, 0.629], ["O", 0.5297, 0.0853, 0.6691], ["O", 0.287, 0.5584, 0.5404], ["O", 0.1195, 0.1293, 0.9801], ["Ca", 0.6482, 0.6126, 0.7181], ["O", 0.6057, 0.5868, 0.6465], ["O", 0.6348, 0.1357, 0.9871], ["Ca", 0.7198, 0.9775, 0.8989], ["O", 0.6865, 0.41, 0.7427], ["Ca", 0.3268, 0.1105, 0.7532], ["Ca", 0.8096, 0.3307, 0.6942], ["Ca", 0.7981, 0.7811, 0.8262], ["O", 0.468, 0.0371, 0.8829], ["O", 0.6528, 0.6604, 0.9758], ["Al", 0.6102, 0.0661, 0.7116], ["O", 0.2898, 0.8727, 0.7035], ["O", 0.4233, 0.765, 0.8777], ["Al", 0.3991, 0.3713, 0.937], ["O", 0.9154, 0.1439, 0.6203], ["Ca", 0.0203, 0.3006, 0.8295], ["O", 0.7323, 0.251, 0.559], ["Al", 0.4799, 0.899, 0.8589], ["O", 0.2833, 0.9766, 0.9513], ["O", 0.6297, 0.893, 0.8418], ["O", 0.2279, 0.0765, 0.5123], ["O", 0.7259, 0.1776, 0.8916], ["Ca", 0.1986, 0.916, 0.6414], ["O", 0.0499, 0.8186, 0.9503], ["O", 0.5229, 0.1323, 0.5886], ["Ca", 0.2491, 0.808, 0.9155], ["O", 0.8693, 0.1715, 0.8121], ["Ca", 0.7286, 0.2174, 0.7674], ["Ca", 0.8724, 0.3475, 0.5968], ["O", 0.8152, 0.7283, 0.5459], ["Ca", 0.4683, 0.3986, 0.7469], ["O", 0.0116, 0.207, 0.5052], ["Ca", 0.1978, 0.4044, 0.7084], ["O", 0.6305, 0.5785, 0.8553], ["O", 0.4256, 0.4585, 0.8115], ["O", 0.3672, 0.3801, 0.4175], ["O", 0.6228, 0.905, 0.713], ["Al", 0.2848, 0.3851, 0.8127], ["Ca", 0.9992, 0.996, 0.9226], ["Al", 0.1217, 0.1394, 0.4783], ["O", 0.9944, 0.6334, 0.6132], ["O", 0.4408, 0.5782, 0.7171], ["O", 0.0717, 0.0172, 0.4469], ["O", 0.264, 0.7348, 0.7988], ["Ca", 0.4726, 0.0513, 0.9464], ["Ca", 0.5305, 0.4004, 0.8642], ["O", 0.5217, 0.5332, 0.4465], ["Ca", 0.3775, 0.004, 0.5725], ["Ca", 0.0054, 0.0117, 0.8286], ["Al", 0.5737, 0.2559, 0.5611], ["Ca", 0.4649, 0.8946, 0.6707], ["Al", 0.7235, 0.5988, 0.5414], ["O", 0.8604, 0.3713, 0.8622], ["O", 0.3257, 0.2275, 0.8089], ["O", 0.458, 0.9613, 0.4425], ["Al", 0.2543, 0.8855, 0.8148], ["O", 0.7132, 0.7197, 0.4449], ["O", 0.6477, 0.2865, 0.8227], ["O", 0.7671, 0.3058, 0.4433], ["O", 0.1465, 0.634, 0.9797], ["O", 0.5504, 0.1037, 0.7585], ["O", 0.3971, 0.8643, 0.5232], ["Al", 0.6361, 0.4584, 0.6171], ["O", 0.4584, 0.2601, 0.9675], ["O", 0.9063, 0.8566, 0.7633], ["O", 0.1425, 0.609, 0.4132], ["O", 0.8451, 0.6815, 0.7038], ["O", 0.9843, 0.304, 0.9562], ["O", 0.2276, 0.2159, 0.4482], ["Al", 0.9234, 0.7023, 0.7495], ["Ca", 0.0232, 0.5848, 0.675], ["Ca", 0.5797, 0.8835, 0.7759], ["O", 0.4078, 0.9385, 0.8128], ["O", 0.1754, 0.9889, 0.7839], ["O", 0.3774, 0.817, 0.6174], ["Ca", 0.7026, 0.1206, 0.6245], ["O", 0.5004, 0.2674, 0.5158], ["O", 0.0497, 0.9442, 0.5933], ["Ca", 0.8063, 0.3288, 0.9272], ["O", 0.788, 0.5084, 0.5051], ["Ca", 0.2233, 0.8813, 0.4903], ["O", 0.4316, 0.7271, 0.9954], ["O", 0.755, 0.1284, 0.7076], ["Ca", 0.2704, 0.1158, 0.8694], ["O", 0.5684, 0.8612, 0.9476], ["O", 0.7454, 0.5229, 0.5862], ["O", 0.1929, 0.9148, 0.8615], ["O", 0.2519, 0.1021, 0.6187], ["O", 0.8072, 0.9101, 0.634], ["Ca", 0.082, 0.2178, 0.6495], ["O", 0.0776, 0.3257, 0.5938], ["O", 0.6132, 0.1228, 0.4185], ["Ca", 0.5704, 0.6539, 0.9116], ["Ca", 0.0931, 0.141, 0.5652], ["Ca", 0.1567, 0.5053, 0.595], ["O", 0.6364, 0.6925, 0.7792], ["Ca", 0.825, 0.9106, 0.7017], ["O", 0.823, 0.999, 0.956], ["Ca", 0.4611, 0.4634, 0.5213], ["O", 0.5707, 0.6343, 0.5294], ["O", 0.345, 0.2904, 0.8965], ["O", 0.2151, 0.4473, 0.7701], ["Ca", 0.0014, 0.7707, 0.5658], ["Ca", 0.5099, 0.1377, 0.8254], ["O", 0.8882, 0.9147, 0.8692], ["O", 0.1686, 0.4286, 0.8461], ["Ca", 0.5094, 0.7639, 0.4743], ["O", 0.5086, 0.4713, 0.9236], ["Al", 0.7786, 0.2412, 0.849], ["Ca", 0.7915, 0.6974, 0.6224], ["Ca", 0.406, 0.138, 0.4803], ["Ca", 0.1809, 0.591, 0.4855], ["Ca", 0.1437, 0.3446, 0.9086], ["Ca", 0.4723, 0.6519, 0.8199], ["O", 0.9064, 0.6184, 0.7932], ["O", 0.0778, 0.1656, 0.8738], ["O", 0.5204, 0.3917, 0.588], ["O", 0.0225, 0.9752, 0.6749], ["Ca", 0.4067, 0.2155, 0.6423], ["Ca", 0.4115, 0.7126, 0.5623], ["Ca", 0.405, 0.6094, 0.6546], ["Ca", 0.8338, 0.2995, 0.5039], ["O", 0.0047, 0.3746, 0.6847]]}, "structure_after_r2scan": {"lattice_angstrom": [[11.106, 0.0, 0.0], [0.0, 11.106, 0.0], [0.0, 0.0, 34.329]], "sites_fractional": [["Si", 0.9868, 0.9675, 0.4094], ["Ge", 0.2512, 0.272, 0.3995], ["Si", 0.012, 0.5338, 0.4062], ["Ge", 0.2444, 0.7277, 0.4035], ["Si", 0.5143, 0.0174, 0.406], ["Ge", 0.7196, 0.2313, 0.4029], ["Si", 0.467, 0.471, 0.4079], ["Ge", 0.761, 0.7808, 0.4029], ["Si", 0.105, 0.3835, 0.3647], ["Ge", 0.3739, 0.1237, 0.3645], ["Si", 0.1205, 0.8698, 0.366], ["Ge", 0.3833, 0.617, 0.3638], ["Si", 0.6099, 0.3723, 0.3641], ["Ge", 0.8805, 0.1185, 0.3696], ["Si", 0.6181, 0.8845, 0.3636], ["Ge", 0.8741, 0.6325, 0.3636], ["Si", 0.9976, 0.246, 0.3251], ["Ge", 0.244, 0.9973, 0.3246], ["Si", 0.0029, 0.7501, 0.323], ["Ge", 0.2431, 0.4991, 0.3237], ["Si", 0.4971, 0.2471, 0.3227], ["Ge", 0.7505, 0.0037, 0.324], ["Si", 0.5038, 0.7488, 0.3241], ["Ge", 0.7434, 0.4984, 0.3248], ["Si", 0.1223, 0.125, 0.2831], ["Ge", 0.3778, 0.375, 0.2831], ["Si", 0.1223, 0.625, 0.2831], ["Ge", 0.3778, 0.875, 0.2831], ["Si", 0.6223, 0.125, 0.2831], ["Ge", 0.8778, 0.375, 0.2831], ["Si", 0.6223, 0.625, 0.2831], ["Ge", 0.8778, 0.875, 0.2831], ["Si", 0.0027, 0.0, 0.2426], ["Ge", 0.2472, 0.25, 0.2426], ["Si", 0.0027, 0.5, 0.2426], ["Ge", 0.2472, 0.75, 0.2426], ["Si", 0.5027, 0.0, 0.2426], ["Ge", 0.7472, 0.25, 0.2426], ["Si", 0.5027, 0.5, 0.2426], ["Ge", 0.7472, 0.75, 0.2426], ["Si", 0.1223, 0.375, 0.2022], ["Ge", 0.3778, 0.125, 0.2022], ["Si", 0.1223, 0.875, 0.2022], ["Ge", 0.3778, 0.625, 0.2022], ["Si", 0.6223, 0.375, 0.2022], ["Ge", 0.8778, 0.125, 0.2022], ["Si", 0.6223, 0.875, 0.2022], ["Ge", 0.8778, 0.625, 0.2022], ["Si", 0.0027, 0.25, 0.1618], ["Ge", 0.2472, 0.0, 0.1618], ["Si", 0.0027, 0.75, 0.1618], ["Ge", 0.2472, 0.5, 0.1618], ["Si", 0.5027, 0.25, 0.1618], ["Ge", 0.7472, 0.0, 0.1618], ["Si", 0.5027, 0.75, 0.1618], ["Ge", 0.7472, 0.5, 0.1618], ["Si", 0.1223, 0.125, 0.1213], ["Ge", 0.3778, 0.375, 0.1213], ["Si", 0.1223, 0.625, 0.1213], ["Ge", 0.3778, 0.875, 0.1213], ["Si", 0.6223, 0.125, 0.1213], ["Ge", 0.8778, 0.375, 0.1213], ["Si", 0.6223, 0.625, 0.1213], ["Ge", 0.8778, 0.875, 0.1213], ["Si", 0.003, 0.9982, 0.0811], ["Ge", 0.2519, 0.248, 0.0811], ["Si", 0.9963, 0.5052, 0.0805], ["Ge", 0.2501, 0.7489, 0.0802], ["Si", 0.5041, 0.9989, 0.08], ["Ge", 0.7496, 0.2521, 0.0812], ["Si", 0.5064, 0.5022, 0.0796], ["Ge", 0.7563, 0.7471, 0.0784], ["Si", 0.1164, 0.3728, 0.0449], ["Ge", 0.3874, 0.1296, 0.039], ["Si", 0.1243, 0.875, 0.0405], ["Ge", 0.3741, 0.621, 0.0368], ["Si", 0.6407, 0.3917, 0.0407], ["Ge", 0.8857, 0.1303, 0.0416], ["Si", 0.6341, 0.8803, 0.0395], ["Ge", 0.8833, 0.6249, 0.033], ["Si", 0.0259, 0.2358, 0.0024], ["Ge", 0.2324, 0.0191, 0.0002], ["Si", 0.0414, 0.7351, 0.9955], ["Ge", 0.2228, 0.5014, 0.0026], ["Si", 0.5381, 0.2471, 0.0049], ["Ge", 0.7474, 0.0255, 0.9994], ["Si", 0.5595, 0.7669, 0.988], ["Ge", 0.7446, 0.5109, 0.9885], ["O", 0.292, 0.7411, 0.4529], ["Ca", 0.276, 0.6491, 0.7475], ["Ca", 0.873, 0.7037, 0.4873], ["Ca", 0.0853, 0.8561, 0.7322], ["O", 0.6777, 0.3465, 0.644], ["O", 0.0575, 0.6404, 0.7373], ["O", 0.2412, 0.4203, 0.9585], ["O", 0.304, 0.2258, 0.7136], ["Ca", 0.0798, 0.5442, 0.8074], ["Ca", 0.7204, 0.5103, 0.4451], ["O", 0.9495, 0.5262, 0.4485], ["O", 0.0601, 0.7475, 0.5095], ["O", 0.1815, 0.4568, 0.6506], ["O", 0.8845, 0.8707, 0.4247], ["Ca", 0.684, 0.4781, 0.7974], ["Al", 0.9194, 0.991, 0.6361], ["O", 0.4869, 0.032, 0.6739], ["O", 0.2657, 0.5558, 0.5411], ["O", 0.1275, 0.1393, 0.9869], ["Ca", 0.6081, 0.5725, 0.7134], ["O", 0.5652, 0.5928, 0.647], ["O", 0.6333, 0.1452, 0.9857], ["Ca", 0.6827, 0.9461, 0.8982], ["O", 0.6506, 0.3744, 0.7399], ["Ca", 0.2963, 0.0545, 0.7597], ["Ca", 0.7895, 0.2895, 0.6925], ["Ca", 0.7535, 0.716, 0.8375], ["O", 0.4408, 0.0121, 0.8811], ["O", 0.6348, 0.6409, 0.9797], ["Al", 0.5703, 0.0229, 0.7167], ["O", 0.2889, 0.8463, 0.7213], ["O", 0.3962, 0.7417, 0.884], ["Al", 0.3702, 0.3662, 0.9345], ["O", 0.8792, 0.1474, 0.6352], ["Ca", 0.0025, 0.2383, 0.8378], ["O", 0.7018, 0.2588, 0.5551], ["Al", 0.4464, 0.8704, 0.8599], ["O", 0.2794, 0.9733, 0.9533], ["O", 0.5948, 0.8454, 0.8435], ["O", 0.2122, 0.0837, 0.5106], ["O", 0.6604, 0.1495, 0.8874], ["Ca", 0.1744, 0.9181, 0.6363], ["O", 0.0309, 0.8048, 0.9548], ["O", 0.5073, 0.1387, 0.5981], ["Ca", 0.2413, 0.786, 0.9263], ["O", 0.839, 0.1285, 0.8137], ["Ca", 0.6972, 0.1863, 0.7672], ["Ca", 0.8267, 0.3329, 0.5984], ["O", 0.7921, 0.7291, 0.5497], ["Ca", 0.4316, 0.3622, 0.7494], ["O", 0.9902, 0.198, 0.5032], ["Ca", 0.1775, 0.3815, 0.7148], ["O", 0.6326, 0.5645, 0.8589], ["O", 0.4191, 0.3888, 0.8242], ["O", 0.3687, 0.3673, 0.4206], ["O", 0.5959, 0.8644, 0.7192], ["Al", 0.2654, 0.3444, 0.8196], ["Ca", 0.9821, 0.9457, 0.9117], ["Al", 0.1051, 0.14, 0.4762], ["O", 0.975, 0.6367, 0.6154], ["O", 0.3898, 0.5248, 0.7118], ["O", 0.0646, 0.0116, 0.4468], ["O", 0.2244, 0.6863, 0.8108], ["Ca", 0.446, 0.0909, 0.939], ["Ca", 0.5737, 0.3808, 0.8754], ["O", 0.5147, 0.5282, 0.448], ["Ca", 0.3593, 0.0595, 0.5602], ["Ca", 0.9364, 0.9461, 0.8149], ["Al", 0.5487, 0.2564, 0.5669], ["Ca", 0.4346, 0.834, 0.6763], ["Al", 0.6992, 0.6005, 0.5432], ["O", 0.848, 0.3048, 0.8743], ["O", 0.2774, 0.1838, 0.8145], ["O", 0.4521, 0.9649, 0.4448], ["Al", 0.2115, 0.8407, 0.8232], ["O", 0.7018, 0.7237, 0.4469], ["O", 0.6434, 0.2785, 0.8212], ["O", 0.7538, 0.3098, 0.4451], ["O", 0.1434, 0.6318, 0.9839], ["O", 0.5174, 0.0729, 0.7636], ["O", 0.3728, 0.8726, 0.5286], ["Al", 0.607, 0.4653, 0.6188], ["O", 0.4772, 0.2956, 0.9651], ["O", 0.8906, 0.8247, 0.7626], ["O", 0.1377, 0.607, 0.4153], ["O", 0.8172, 0.6526, 0.7058], ["O", 0.9672, 0.2952, 0.9642], ["O", 0.2057, 0.2219, 0.4464], ["Al", 0.9, 0.668, 0.7505], ["Ca", 0.9967, 0.5567, 0.6754], ["Ca", 0.5288, 0.8342, 0.7794], ["O", 0.3625, 0.8968, 0.8161], ["O", 0.1292, 0.9374, 0.7908], ["O", 0.3162, 0.7604, 0.6279], ["Ca", 0.6664, 0.0837, 0.6347], ["O", 0.4499, 0.2433, 0.5259], ["O", 0.0146, 0.9579, 0.5957], ["Ca", 0.8006, 0.2274, 0.9343], ["O", 0.7692, 0.5176, 0.5061], ["Ca", 0.2059, 0.8855, 0.4915], ["O", 0.4195, 0.7214, 0.9964], ["O", 0.7114, 0.092, 0.708], ["Ca", 0.2369, 0.0715, 0.8739], ["O", 0.5657, 0.8422, 0.9476], ["O", 0.7206, 0.5235, 0.5884], ["O", 0.1607, 0.8752, 0.8713], ["O", 0.2268, 0.1067, 0.6142], ["O", 0.7839, 0.9047, 0.6379], ["Ca", 0.0709, 0.2509, 0.6448], ["O", 0.0247, 0.3241, 0.5869], ["O", 0.6067, 0.1239, 0.4208], ["Ca", 0.5493, 0.6436, 0.9146], ["Ca", 0.0658, 0.1384, 0.5623], ["Ca", 0.117, 0.5002, 0.5892], ["O", 0.5531, 0.6339, 0.7782], ["Ca", 0.7965, 0.8778, 0.7049], ["O", 0.8061, 0.0151, 0.9512], ["Ca", 0.4375, 0.4593, 0.5249], ["O", 0.5453, 0.6352, 0.5328], ["O", 0.3201, 0.2385, 0.9085], ["O", 0.225, 0.4286, 0.7763], ["Ca", 0.977, 0.7797, 0.5685], ["Ca", 0.4774, 0.1481, 0.831], ["O", 0.8492, 0.8702, 0.8681], ["O", 0.1397, 0.3839, 0.8494], ["Ca", 0.4937, 0.7698, 0.4781], ["O", 0.4418, 0.4796, 0.9097], ["Al", 0.7531, 0.2059, 0.8499], ["Ca", 0.7734, 0.6953, 0.6225], ["Ca", 0.3912, 0.1577, 0.4724], ["Ca", 0.163, 0.5967, 0.486], ["Ca", 0.1154, 0.3038, 0.9164], ["Ca", 0.4244, 0.5953, 0.8344], ["O", 0.8664, 0.5855, 0.7933], ["O", 0.0509, 0.1282, 0.8872], ["O", 0.4948, 0.3992, 0.5887], ["O", 0.0068, 0.9432, 0.6774], ["Ca", 0.3788, 0.1837, 0.6511], ["Ca", 0.3822, 0.7164, 0.5664], ["Ca", 0.3551, 0.5584, 0.6496], ["Ca", 0.8242, 0.3087, 0.5046], ["O", 0.9788, 0.3574, 0.6927]]}, "definitions": "The barrier for holes is the channel's valence edge less the insulator's, and that for electrons is the insulator's conduction edge less the channel's. By our own rule, the glass's valence edge passes over one filled level for every 20 anions, which in oxides usually puts it 0.2 to 0.7 eV under the highest, and with nitrogen can put it further. Its conduction edge passes over up to as many empty levels that are spread over fewer than ten atoms.", "run_times": ["r²SCAN and HSE06 on the channel's crystal in our DFT code (8 atoms): 40 s on 16 vCPUs (AMD EPYC).", "melt, quench and vibrations of the glass with PET-MAD, 6 runs (105 atoms): 868 to 1,106 s each on 4 vCPUs (Intel Xeon).", "r²SCAN relaxation of the glass in our DFT code, 6 runs (105 atoms): 165 to 1,285 s each on 16 vCPUs (AMD EPYC, Intel Xeon).", "levels of the glass in our DFT code, once with HSE06 and twice with dielectric-dependent PBE0, 6 runs (105 atoms): 222 to 807 s each on 16 vCPUs (AMD EPYC, Intel Xeon).", "melt and quench of the insulator on the channel with PET-MAD, 10 runs (230 atoms): 510 to 1,354 s each on 16 vCPUs (AMD EPYC, Intel Xeon).", "r²SCAN relaxation of the stack in our DFT code, 10 runs (230 atoms): 364 to 640 s each on 16 vCPUs (Intel Xeon)."]}